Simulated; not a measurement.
{"formula": "Ce2(CN2)N2", "space_group": "P-3m1", "property": "lattice thermal conductivity", "of": {"temperature_K": 300}, "method": {"name": "the phonons' Boltzmann equation with three-phonon, four-phonon and isotope scattering, and wave-like tunnelling between branches, on forces from r²SCAN", "program": "The DFT code, and phono3py 4.13, with our own scripts for the force constants, the four-phonon rates and the isotopes' scattering", "known_error": "In our test of r²SCAN near 300 K on 44 crystals that are bonded in three dimensions, it lay typically 13% above single crystals' measured values and 50% above polycrystals', and one in ten was off by a factor of 2. Our first tests had four-phonon rates from the quartic constants alone. With this record's method, on r²SCAN's or r²SCAN+rVV10's forces from the DFT code, 68 crystals' conductivities near 300 K lay a median of 12% above their measured values, and missed them by a factor of 1.3 on average. Most of those have no molecular ion."}, "notes": ["The crystal is taken as perfectly ordered, and any mixing of its elements on one kind of site, as in a solid solution, would usually lower the conductivity, and greatly if their masses differ widely.", "The conductivity is a mean over directions, for the perfect lattice as it is at 0 K, whether or not that survives to this temperature.", "The force constants were fitted to the forces in 114 randomly displaced supercells, with Born charges found by perturbation theory with r²SCAN.", "The strongest bonds set the cubic forces' share, which says little of a loosely held atom.", "The carriers' medians are weighted by the heat that each mode carries, and that of the free path needn't be the product of the other two. These medians follow whichever modes still carry the heat, so more scattering can raise them.", "The carriers' speed along a direction is only its part that way, and the figures that name no direction are of the mean.", "Branches are counted from the lowest at each wavevector.", "The phonons' mesh has 1,575 wavevectors, and a listed mode's share of the heat is that of all its equivalent wavevectors together. The modes nearest Γ also stand for the longer waves that the mesh misses, so their shares, and those of the lowest frequencies, depend on the mesh.", "Tunnelling between branches is in the conductivity, and is left out of the shares of the heat and of the medians.", "The grains' walls are taken to scatter every phonon. The values by axis within one grain include tunnelling.", "Wavevectors q are in the reciprocal axes of the conventional cell.", "The remaining notes are on the crystal's structure and ground state.", "The gap in r²SCAN is typically 20 to 30% too narrow, by our tests."], "caution": "Some of these results are doubtful; see the notes after them.", "values": {"conductivity_W_per_m_K": 10, "conductivity_by_axis_W_per_m_K": {"a": 12, "b": 12, "c": 4.9}, "isotopically_pure_conductivity_W_per_m_K": 10, "conductivity_in_100_nm_grains_W_per_m_K": 6.8, "conductivity_by_axis_within_one_100_nm_grain_W_per_m_K": {"a": 8.7, "b": 8.7, "c": 3.0}, "frequency_below_which_heat_is_carried_in_100_nm_grains_cm-1": {"50%": 91, "90%": 174}, "percent_of_heat_by_the_lowest_three_branches_in_100_nm_grains": 76, "lattice_thermal_diffusivity_mm2_per_s": 4.9, "isochoric_heat_capacity_MJ_per_m3_K": 2.04, "heat_carriers": {"median_free_path_nm": 34, "median_speed_km_per_s": 2.9, "median_lifetime_ps": 11, "percent_of_heat_capacity_that_carries_half_the_heat": 2.6}, "heat_carriers_along_the_best_direction": {"median_speed_km_per_s": 2.4, "median_lifetime_ps": 10, "percent_of_heat_capacity_that_carries_half_the_heat": 1.9}, "heat_carriers_along_the_worst_direction": {"median_speed_km_per_s": 2.8, "median_lifetime_ps": 19, "percent_of_heat_capacity_that_carries_half_the_heat": 0.28}, "frequency_below_which_heat_is_carried_cm-1": {"50%": 73, "90%": 152}, "percent_of_heat_by_frequency_cm-1": {"0 to 25": 8, "25 to 50": 24, "50 to 75": 20, "75 to 100": 15, "100 to 125": 14, "125 to 150": 8, "150 to 175": 4, "175 to 200": 2, "200 to 225": 1, "over 225": 4}, "percent_of_heat_by_branch": {"1": 32, "2": 30, "3": 20, "4": 6, "5": 5, "6": 1, "7 to 21": 6}, "modes_that_carry_the_most_heat": [{"branch": 3, "at": "q = (1/15, 0, 0)", "equivalent_wavevectors": 6, "frequency_cm-1": 39, "speed_km_per_s": 5.7, "lifetime_ps": 39, "percent_of_heat": 3.7}, {"branch": 1, "at": "q = (1/15, 0, 0)", "equivalent_wavevectors": 6, "frequency_cm-1": 7, "speed_km_per_s": 2.2, "lifetime_ps": 150, "percent_of_heat": 2.2}, {"branch": 2, "at": "q = (1/15, 0, 1/7)", "equivalent_wavevectors": 6, "frequency_cm-1": 28, "speed_km_per_s": 3.3, "lifetime_ps": 77, "percent_of_heat": 2.0}, {"branch": 1, "at": "q = (1/15, 1/15, 1/7)", "equivalent_wavevectors": 12, "frequency_cm-1": 34, "speed_km_per_s": 3.8, "lifetime_ps": 29, "percent_of_heat": 1.7}, {"branch": 2, "at": "q = (1/15, 0, 0)", "equivalent_wavevectors": 6, "frequency_cm-1": 20, "speed_km_per_s": 2.9, "lifetime_ps": 67, "percent_of_heat": 1.6}, {"branch": 2, "at": "q = (0, 1/15, 1/7)", "equivalent_wavevectors": 6, "frequency_cm-1": 27, "speed_km_per_s": 3.3, "lifetime_ps": 62, "percent_of_heat": 1.6}, {"branch": 3, "at": "q = (1/15, 0, 1/7)", "equivalent_wavevectors": 6, "frequency_cm-1": 45, "speed_km_per_s": 4.8, "lifetime_ps": 23, "percent_of_heat": 1.4}, {"branch": 3, "at": "q = (1/15, 1/15, 1/7)", "equivalent_wavevectors": 12, "frequency_cm-1": 68, "speed_km_per_s": 5.0, "lifetime_ps": 13, "percent_of_heat": 1.4}], "heat_capacity_weighted_anharmonic_linewidth_percent_of_frequency": 1.8, "cubic_forces_at_classical_thermal_displacements_percent_of_harmonic": 15, "four_phonon_percent_of_heat_carrying_phonons_scattering": 7, "tunnelling_percent_of_conductivity": 2}, "structure": {"cell": {"a": 3.84, "c": 8.283}, "sites": [["Ce", "2d", "1/3", "2/3", 0.3258], ["C", "1a", 0, 0, 0], ["N", "2c", 0, 0, 0.1482], ["N", "2d", "1/3", "2/3", 0.6024]], "relaxed_in": "r²SCAN", "starting_structure": "a calculated one, made by putting other elements into a structure from the Materials Project or the Crystallography Open Database and relaxing it with the learned potential PET-OMat"}, "ground_state": {"method": "r²SCAN", "program": "dft", "energy_above_hull_meV_per_atom": 0, "magnetic_order": "none"}, "notes_on_the_results": {"notes": ["The isotopes' scattering is by Tamura's formula, with each atom's density of modes from our own sum over 47,619 wavevectors, in place of phono3py's widths.", "The four-phonon rates are our own sum of the golden rule. Beside the quartic constants, their amplitude has the cubic ones in second order, which cancel much of the quartic term where stiff bonds swing.", "Resonances, which the three-phonon rates already count, are subtracted from the four-phonon ones, and a rate that then falls below zero is set to zero.", "The conductivity would be 9% higher without four-phonon scattering, and 4% lower in the relaxation-time approximation.", "Our own correction for the longest sound waves, which phono3py's mesh samples poorly, gives 8% of the conductivity.", "By the fitted force constants, the lowest optical mode at Γ is 106 cm⁻¹, moving the atoms mostly perpendicular to c, with 91% of its kinetic energy on Ce; and the lowest mode of the waves that double the cell, at A, is 16 cm⁻¹, moving the atoms mostly perpendicular to c, with 83% of its kinetic energy on Ce and 17% on N. Under 40 cm⁻¹ the fit can be off by tens of cm⁻¹, and can hide a weak instability. A mode can be low because its atoms are heavy, so these shares needn't show which atom is held most loosely.", "A separate calculation of its harmonic spectrum, by frozen waves, found no imaginary mode at its own wavevectors."]}, "run_times": {"this_property": ["Drawing of randomly displaced supercells: 1 s on 4 vCPUs (Intel Xeon).", "r²SCAN single point, 108 runs: from 6 s (21 atoms, 18 k-points) to 15 s (35 atoms, 12 k-points) on 4 vCPUs (AMD EPYC), summing to 21 min.", "r²SCAN single point, 10 runs: from 7 s (35 atoms, 20 k-points) to 18 s (35 atoms, 36 k-points) on 16 vCPUs, summing to 2.1 min.", "r²SCAN DFPT permittivity and Born charges with their ground state (7 atoms, 243 k-points, 400-point k-mesh for the field's response in a reduced basis, 1,176-point k-mesh for the sum of the electric susceptibility): 42 s on 16 vCPUs (AMD EPYC).", "phono3py and our own script, phonon Boltzmann transport with three-phonon scattering and randomly sampled four-phonon processes, after a fit of force constants to given forces (7 atoms, 1,575 three-phonon q-points): 23 min on 16 vCPUs (AMD EPYC).", "Together these used 8.3 vCPU-hours."]}}